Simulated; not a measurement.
{"formula": "TlSO2Cl", "space_group": "P2_1", "property": "electric field gradients and quadrupole couplings", "method": {"name": "r²SCAN+rVV10", "program": "dft", "known_error": "In our tests on 74 crystals, 83 quadrupole couplings of various elements lay typically 10% from the measured ones, and within 25% four times in five, though small ones can be far off."}, "notes": ["The gradients are for atoms at rest. Vzz is the tensor's principal value of largest size. A coupling is the size of eQVzz/h, for the isotope's tabulated quadrupole moment Q (Stone, IAEA, INDC(NDS)-0833, 2021). A site's number counts its element's sites in the structure's order.", "Spin–orbit coupling is left out, which can move the gradients at and beside Tl. In our tests it moved some heavy elements' by next to nothing, and Bi's in Bi₂Se₃ by over half.", "We haven't compared a gradient at Tl with measurement, so the known error doesn't cover it.", "The remaining notes are on the crystal's structure and ground state.", "The gap in r²SCAN+rVV10 is typically 20 to 30% too narrow, by our tests."], "caution": "The crystal's structure or ground state is in some doubt; see the notes after the results.", "structure": {"cell": {"a": 5.057, "b": 6.626, "c": 7.584, "beta": 115.39}, "sites": [["Tl", "2a", 0.1201, 0, 0.2754], ["S", "2a", 0.3993, 0.0801, 0.8755], ["Cl", "2a", 0.3485, 0.7716, 0.6584], ["O", "2a", 0.1179, 0.0677, 0.8853], ["O", "2a", 0.4152, 0.2431, 0.7512]], "relaxed_in": "r²SCAN+rVV10", "starting_structure": "a calculated one, made by putting other elements into a structure from the Materials Project or the Crystallography Open Database and relaxing it with the learned potential PET-OMat"}, "values": {"sites": {"Tl": {"Vzz_1e21_V_per_m2": 5.68, "asymmetry": 0.69}, "S": {"Vzz_1e21_V_per_m2": -17.4, "asymmetry": 0.61, "isotope": "33S", "quadrupole_coupling_size_MHz": 29.3, "highest_NQR_line_MHz": 15.5}, "Cl": {"Vzz_1e21_V_per_m2": 8.51, "asymmetry": 0.32, "Vzz_axis": "towards a neighbouring S", "isotope": "35Cl", "quadrupole_coupling_size_MHz": 16.8, "highest_NQR_line_MHz": 8.55}, "O1": {"Vzz_1e21_V_per_m2": -9.0, "asymmetry": 0.65, "isotope": "17O", "quadrupole_coupling_size_MHz": 5.57, "highest_NQR_line_MHz": 1.56}, "O2": {"Vzz_1e21_V_per_m2": -9.56, "asymmetry": 0.56, "isotope": "17O", "quadrupole_coupling_size_MHz": 5.92, "highest_NQR_line_MHz": 1.68}}}, "ground_state": {"method": "r²SCAN+rVV10", "program": "dft", "energy_above_hull_meV_per_atom": 71, "magnetic_order": "none"}, "notes_on_the_results": {"notes": ["By Löwdin's projections, Cl's p orbital along the axis of Vzz holds 1.70 electrons, and the two across it 1.85 each on average. These counts move charge from anions to cations, so they compare only between sites with like neighbours, and to about 0.03 electron. In our tests an imbalance of under 0.2 electron followed the gradient poorly.", "The remaining notes are on the crystal's structure and ground state.", "The crystal's relaxation moved far from the starting structure."]}, "run_times": {"this_property": ["r²SCAN+rVV10 single point with electric field gradients (10 atoms, 160 k-points): 36 s on 4 vCPUs (Intel Xeon).", "r²SCAN+rVV10 single point (10 atoms, 160 k-points): 43 s on 4 vCPUs (Intel Xeon).", "Together these used 5.3 vCPU-minutes."]}}